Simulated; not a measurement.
{"property": "adsorption energy", "adsorbate": "Si(OEt)4", "adsorbate_name": "tetraethoxysilane", "adsorbate_formula": "C8H20O4Si", "surface": "bare Cu(111)", "series": ["Adsorption of the compounds SiX4 on bare Cu(111), changing the ligands", "Adsorption of the compounds M(OEt)4 on bare Cu(111), changing the central atom M", "Adsorption of Si(OEt)4 on the close-packed faces of bare metals, changing the metal", "Adsorption of Si(OEt)4 on the metals, nitrides and oxides that meet in selective deposition, changing the surface"], "definition": "The energy of the slab with one adsorbate, less those of the relaxed clean slab and the free adsorbate, so that a negative one means binding. It has no zero-point, thermal or spin–orbit term.", "method": "Plane-wave PAW DFT, with a dipole correction and Gaussian smearing of 0.2 eV, extrapolated to none. r²SCAN+rVV10 relaxed the slabs at a cutoff of 570 eV with a shifted 2×2 mesh, and their energies are single points with a shifted 3×3 mesh. rev-vdW-DF2 and vdW-DF2 each relaxed the lowest structure and its references again, with no search of its own (so a looser form may be lower in it) and with the slab scaled to its own lattice, at 510 eV (570 for vdW-DF2). The free adsorbate is in a box, at Γ with 0.01 eV of smearing, relaxed from a conformer that the learned potential OrbMol chose. The DFT code's cutoffs are the middle of a smooth edge, and its single points have its search for lower electronic states. The slab's runs have no spin.", "slab": "The slab was cut from the bulk crystal, with 4 atomic layers. The lowest 2 are held at the bulk's places. Its pattern was then repeated in a wider cell. Its cell has 108 Cu, and one adsorbate on one side, which is 0.67 per nm².", "search": "The learned potential PET-MAD with D3 and another learned potential proposed poses from 240 starts and 48 further moves. DFT took a few steps in 10 trials, and went on to relax 5. The search was for the whole molecule, and didn't look for its reactions, whose products may lie much lower. Starts were put in contact, so a barrier may lie between the gas and a structure here.", "known_errors": "Against 16 measured energies of NH₃ and small organic molecules on Cu, Ag, Au and Pt, r²SCAN+rVV10 failed our check. It missed them by 0.22 eV on average (31% of their mean), always binding too strongly, and changes between like cases by 0.22 eV (42%). The other methods' errors in the energies were 11% in rev-vdW-DF2, 34% in vdW-DF2 and 55% in RPBE (4 cases). None of those adsorbates had Si. Against the RPA on its own structures, on Cu, Ru, Mo and TiN, r²SCAN+rVV10 bound molecules more strongly by 0.42 eV on average (44%, in 38 cases), and atoms and radicals by 0.45 eV (12%, in 17). rev-vdW-DF2 did so by 21% and 13%. In 70 random cases, two searches that were at least as thorough as this one differed by over 0.05 eV in five (by up to 1.2 eV, or about 50%), and in a sixth only one of them found a minimum with the molecule whole. So a lower structure is missed in a few per cent or more. In 25 cases, 1.3 to 2 times the area moved the energy by 0.02 eV on average (1%), and 0.19 at most. On ten metallic faces two more held layers moved CO's and O's energies by 0.06 eV on average (2%), and by 0.13 at most.", "adsorption_energy_eV": {"r²SCAN+rVV10": -1.34, "rev-vdW-DF2": -0.97, "vdW-DF2": -0.77}, "agreement": "The 3 functionals agree on the sign. They span 0.57 eV, or 43% of r²SCAN+rVV10's value.", "log10_of_the_desorption_rate_per_s": {"about": "Only an estimate, which takes the binding energy for the barrier. Its prefactor of 1e16 per second is assumed, and could be off by two or three powers of ten. Each 0.1 eV of error in the energy is about another, and r²SCAN+rVV10 mostly binds too strongly, so the true rate is probably higher, and may lie outside the range. A reaction may come first.", "150 °C": {"r²SCAN+rVV10": 0, "range_over_the_functionals": [0, 7]}, "300 °C": {"r²SCAN+rVV10": 4, "range_over_the_functionals": [4, 9]}}, "in_r²SCAN+rVV10": {"geometry": {"about": "A bond here is a distance within 0.4 Å of the sum of two covalent radii, or 0.3 Å with H.", "binding": "1 of its O is bonded to 1 Cu of the surface.", "bonds_to_the_surface": {"adsorbate O (which had bonds to 1 C and 1 Si) to surface Cu": {"ang": [2.35], "bond_index_ICOBI": [0.07]}}, "height_of_its_lowest_O_over_the_outermost_Cu_ang": 2.43, "its_most_changed_bonds_free_and_adsorbed_ang": {"C–O": [[1.427, 1.448], [1.427, 1.447], [1.427, 1.447], [1.427, 1.434]]}, "angles_free_and_adsorbed_deg": {"at its bonded O": [[124.9], [126.7]]}, "largest_move_in_the_slab_but_for_H_ang": {"Cu": 0.08}, "shortest_distance_to_its_periodic_images_ang": 5.96}, "parts_of_the_energy_eV": {"straining_the_slab": 0.06, "straining_the_adsorbate": 0.22, "between_its_periodic_images_without_the_slab": 0.0, "joining_the_two_in_those_shapes": -1.62}, "rVV10's_term_within_the_whole_eV": -0.85, "bader_charges_e": {"net_on_the_adsorbate's_atoms": -0.07, "at_its_closest_bonds_before_and_after": {"adsorbate O (which had bonds to 1 C and 1 Si)": [-1.42, -1.42], "surface Cu": [-0.03, 0.1]}}, "dipole_of_the_free_adsorbate_debye": 0.01, "work_function_clean_and_covered_eV": [4.94, 3.44], "d_band_centre_of_the_clean_site_from_the_fermi_level_eV": {"Cu": -2.6}, "other_relaxed_structures": [{"binding": "2 of its O are each bonded to 1 Cu of the surface.", "closest_bonds": ["adsorbate O (which had bonds to 1 C and 1 Si) to surface Cu, 2.28 Å", "adsorbate O (which had bonds to 1 C and 1 Si) to surface Cu, 2.31 Å"], "energy_from_the_same_zero_eV": -1.33}, {"binding": "Its O is near enough to the surface's Cu for a long or partial bond.", "closest_bonds": ["adsorbate O (which had bonds to 1 C and 1 Si) to surface Cu, 2.51 Å"], "energy_from_the_same_zero_eV": -1.12}], "structure": {"about": "In Å, from the slab's nearest atom, with z along the outward normal.", "cell_ang": [[13.081, 0.0, 0.0], [-6.541, 11.329, 0.0], [0.0, 0.0, 30.0]], "adsorbate": ["Si 0.71 -1.27 2.94", "C 4.41 -1.46 3.43", "C 3.30 -0.54 2.99", "O 2.24 -1.32 2.38", "H 4.78 -2.04 2.58", "H 4.06 -2.16 4.20", "H 5.24 -0.88 3.83", "H 3.66 0.17 2.23", "H 2.89 0.04 3.82", "C -0.25 2.18 3.50", "C -0.96 0.92 3.07", "O -0.04 0.06 2.35", "H -0.96 2.86 3.98", "H 0.55 1.95 4.20", "H 0.17 2.69 2.63", "H -1.37 0.37 3.92", "H -1.77 1.14 2.37", "C -0.77 -4.70 3.39", "C -1.10 -3.27 3.02", "O 0.04 -2.65 2.39", "H -0.47 -5.26 2.50", "H 0.04 -4.74 4.12", "H -1.66 -5.19 3.80", "H -1.93 -3.24 2.29", "H -1.40 -2.69 3.89", "C 1.94 -1.52 6.54", "C 1.14 -2.17 5.44", "O 0.63 -1.16 4.56", "H 1.33 -0.80 7.08", "H 2.30 -2.27 7.24", "H 2.81 -0.99 6.13", "H 1.76 -2.88 4.87", "H 0.29 -2.72 5.85"], "nearest_atoms_of_the_slab": ["Cu 0.00 0.00 0.00", "Cu 2.22 -1.29 -0.02", "Cu 0.00 -2.57 -0.02", "Cu 4.39 -0.01 -0.11", "Cu -2.19 -3.81 -0.10", "Cu -2.19 1.25 -0.10", "Cu 0.01 -5.08 -0.10", "Cu 0.01 2.52 -0.10", "Cu 4.39 -2.56 -0.09", "Cu 2.21 1.26 -0.10", "Cu -2.20 -1.28 -0.10", "Cu -2.17 -6.32 -0.08", "Cu 6.56 -1.28 -0.08", "Cu 4.38 2.50 -0.07", "Cu -4.36 -2.54 -0.07", "Cu 2.21 -3.83 -0.09", "Cu 0.01 -7.58 -0.07", "Cu 2.19 3.76 -0.07", "Cu 0.01 5.02 -0.07", "Cu -2.17 3.75 -0.08", "Cu 6.56 -3.80 -0.07", "Cu -4.36 -0.02 -0.07", "Cu -4.36 2.50 -0.07", "Cu -4.35 -5.06 -0.07", "Cu 2.19 -6.33 -0.07", "Cu 6.56 1.24 -0.07"]}}, "as_the_other_functionals_relaxed_it": {"rev-vdW-DF2": {"lattice_longer_by_percent": 1.3, "binding": "Its O is near enough to the surface's Cu for a long or partial bond.", "distance_from_its_O_to_Cu_ang": 2.47}, "vdW-DF2": {"lattice_longer_by_percent": 5.4, "binding": "No atom of it is within bonding distance of the surface, and it has no ordinary hydrogen bond.", "distance_from_its_O_to_Cu_ang": 2.9}}, "orbital_levels_from_the_vacuum_eV": {"about": "An empty level within 1.2 eV of the vacuum is left out.", "r²SCAN+rVV10": {"free_adsorbate": {"highest_filled": -6.66}}}, "runs_below": "They are those on the slab with its adsorbate, and any that ran out of memory. The references' had like inputs, and are left out with their warnings. The first steps were stopped after six on purpose, which the DFT code can call a failure.", "run_times": ["run in the DFT code that needed more memory, 2 runs: 47 to 167 s each on 8 vCPUs (AMD EPYC).", "relaxations with a learned potential, and not DFT (141 atoms): 54 s on one shared H100.", "search for poses with the learned potential PET-MAD-S 1.6.0 and D3 (141 atoms): 2,881 s on 16 vCPUs (AMD EPYC).", "r²SCAN+rVV10 first steps from several poses in the DFT code, 3 runs (141 atoms): 1,534 to 3,389 s each on 8 vCPUs (AMD EPYC).", "r²SCAN+rVV10 relaxation, 5 runs (141 atoms): 1,082 to 1,870 s each on 8 vCPUs (AMD EPYC).", "r²SCAN+rVV10 single point, 5 runs (141 atoms): 551 to 1,130 s each on 16 vCPUs (AMD EPYC).", "rev-vdW-DF2 relaxation (141 atoms): 1,369 s on 8 vCPUs (AMD EPYC).", "rev-vdW-DF2 single point (141 atoms): 245 s on 16 vCPUs (AMD EPYC).", "vdW-DF2 relaxation (141 atoms): 670 s on 16 vCPUs (AMD EPYC).", "vdW-DF2 single point (141 atoms): 169 s on 32 vCPUs (AMD EPYC)."]}